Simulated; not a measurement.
{"formula": "Lu", "space_group": "R-3m", "property": "Bader charges", "method": {"name": "r²SCAN, with Bader's analysis of the density", "program": "our DFT code", "known_error": "In our tests on over 100 crystals, our DFT code's and VASP's mean charges of an element differed by 0.01 e in the median, and by about 0.3 e at most, in perchlorates, where our DFT code's match a calculation with all the electrons."}, "notes": ["Sites are numbered by element in the order of the structure's list, and are given only where an element's atoms differ by 0.05 e or more.", "A Bader charge is not an oxidation state: in a salt it's usually smaller, and in an alloy it also counts how the atoms share the space.", "Our own script averages the atoms' charges, and gives any maximum of the density on a bond between two like atoms of a non-metal or metalloid to those atoms.", "Electrons between the atoms, as in an electride, count as an atom's unless the density has a maximum there.", "The remaining notes are on the crystal's structure and ground state.", "A real form can lie above another if it is made at high pressure or temperature. DFT can also misrank two forms, as r²SCAN puts rutile above anatase, and hcp Co above bcc.", "r²SCAN can give a metal moments that are too large, or that the real one lacks, and can choose the wrong order."], "values": {"mean_charges_e": {"Lu": 0.01}, "charges_of_unlike_sites_e": {"Lu1": 0.16, "Lu2": -0.06}, "mean_basin_volumes_Å3": {"Lu": 28.9}}, "structure": {"cell": {"a": 3.466, "c": 25.128}, "sites": [["Lu", "3a", 0, 0, 0], ["Lu", "6c", 0, 0, 0.2221]], "relaxed_in": "r²SCAN", "starting_structure": "a calculated one from the Materials Project"}, "ground_state": {"method": "r²SCAN", "program": "our DFT code", "energy_above_hull_meV_per_atom": 14, "magnetic_order": "antiferromagnetic"}, "notes_on_the_results": {"notes": ["The remaining notes are on the crystal's structure and ground state.", "Another structure of this formula, a measured one (COD 1538083) in space group P6_3/mmc, lies 14 meV per atom below the crystal."]}, "run_times": {"this_property": ["Our DFT code, r²SCAN single point with Bader charges (3 atoms, 2,700 k-points, spin-polarised): 5.3 min on 4 vCPUs (AMD EPYC)."]}}